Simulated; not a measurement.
{"formula": "Zr2ICl5", "space_group": "Amm2", "property": "band gap", "method": {"name": "HSE06, without phonons or spin–orbit coupling, but for the values that name the coupling", "program": "dft", "known_error": "In our tests on 27 semiconductors to which it gave under 1 eV, HSE06 missed the measured gap by 0.2 eV on average."}, "notes": ["The change that spin–orbit coupling makes to the gap is from HSE06 made self-consistent with it.", "Coordinates of k are in the reciprocal axes of the conventional cell."], "structure": {"cell": {"a": 6.118, "b": 11.075, "c": 6.897}, "sites": [["Zr", "4c", 0.2421, 0, 0], ["I", "2a", 0, 0, 0.355], ["Cl", "2b", 0.5, 0, 0.7039], ["Cl", "4d", 0, 0.1583, 0.8439], ["Cl", "4e", 0.5, 0.1624, 0.1331]], "relaxed_in": "r²SCAN+rVV10", "starting_structure": "a calculated one from the Open Quantum Materials Database"}, "values": {"band_gap_eV": 0.96, "gap_type": "indirect, but nearly direct", "valence_top_at": "zone-boundary point k = (0.5, 0.5, 0.5)", "conduction_bottom_at": "zone-boundary point k = (0.5, 0, 0)", "least_direct_gap_eV": 0.98, "least_direct_gap_at": "zone-boundary point k = (0.5, 0, 0)", "band_gap_with_spin_orbit_eV": 0.95, "gap_type_with_spin_orbit": "indirect", "least_direct_gap_with_spin_orbit_eV": 0.99}, "ground_state": {"method": "r²SCAN+rVV10", "program": "dft", "energy_above_hull_meV_per_atom": 13, "band_gap_eV": 0.35, "band_gap_with_spin_orbit_eV": 0.34, "magnetic_order": "none"}, "notes_on_the_results": {"notes": ["The coupling changes the ground state's gap by at most a third, and on average narrows its direct gaps by under a third of the least one, so the bands are taken not to be inverted by it."]}, "run_times": {"this_property": ["HSE06 single point with band energies, 3 runs (8 atoms): from 14 s (64 k-points, bands at 1 k-point) to 16 s (36 k-points, bands at 4 k-points) on 16 vCPUs (Intel Xeon), summing to 44 s.", "HSE06+SOC single point with band energies (8 atoms, 48 k-points, bands at 1 k-point): 2.7 min on 16 vCPUs (Intel Xeon).", "Together these used 55 vCPU-minutes."]}}